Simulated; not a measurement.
{"formula": "Ba2Pd6SnGe", "space_group": "C2/m", "property": "orbital make-up of the electronic states", "method": {"name": "r²SCAN, with Löwdin's projections of the states", "program": "our DFT code", "known_error": "In our tests on 61 crystals, our DFT code and VASP agreed within 0.05 eV on a centre and 1 point on a share nine times in ten, but another choice of orbitals often changes a share by 10 to 60% of itself, and typically moves a centre by 0.1 eV, or by 0.3 for an early metal's d and 0.7 for a metal's p."}, "notes": ["Our DFT code projects the states on free atoms' orbitals, made orthogonal by Löwdin's method, and our own script averages over energy, so counts and shares are approximate.", "A shell's centre is the mean energy of the middle 80% of its filled states, over all its element's atoms, and its marks are the means around their 10% and 90% points. Its count includes its share of the bonds, so a formally empty shell has one too.", "Energies are from the Fermi level, and states are counted down to −12 eV, or −17 for Ba 5p, Sn 5s, Sn 5p, Ge 4s and Ge 4p. A shell may have gaps between its marks, so its centre is a mean and needn't be a level. Weight in a distant band can pull a mark far out, and the centre too.", "Densities of states are of both spins, and are converged to about 5%, except beside narrow peaks and in dips. Those at the Fermi level are averaged over about 0.1 eV, so beside a steep edge they take in its tail.", "The rest of the states lies in shells that aren't named, such as most elements' outer s, or in no orbital, as between the atoms. Most metals' empty p shells aren't projected on, so their neighbours' counts and shares take in part of that weight.", "The empty d shell of Ba is projected on for the shares, and not for the counts.", "The d shell of Ba is wide enough to take in part of the neighbours' states, so its weight at the Fermi level can be too high.", "These states are calculated without spin–orbit coupling, which would split Ba 5p and Sn 5p."], "structure": {"cell": {"a": 12.344, "b": 5.759, "c": 8.411, "beta": 129.86}, "sites": [["Ba", "4i", 0.2475, 0, 0.7953], ["Pd", "4i", 0.2529, 0, 0.379], ["Pd", "8j", 0.0308, 0.2513, 0.2907], ["Sn", "2a", 0, 0, 0], ["Ge", "2d", 0, 0.5, 0.5]], "relaxed_in": "r²SCAN", "starting_structure": "a calculated one from the Alexandria database"}, "values": {"filled_shells": {"Ba 5p": {"electrons_per_atom": 6.0, "centre_eV": -13.62, "lower_mark_eV": -13.7, "upper_mark_eV": -13.3}, "Pd 4d": {"electrons_per_atom": 9.5, "centre_eV": -2.86, "lower_mark_eV": -4.3, "upper_mark_eV": -1.6}, "Sn 5s": {"electrons_per_atom": 1.4, "centre_eV": -8.01, "lower_mark_eV": -8.6, "upper_mark_eV": -3.4}, "Sn 5p": {"electrons_per_atom": 3.0, "centre_eV": -2.86, "lower_mark_eV": -5.2, "upper_mark_eV": -0.5}, "Ge 4s": {"electrons_per_atom": 1.4, "centre_eV": -9.24, "lower_mark_eV": -9.8, "upper_mark_eV": -4.2}, "Ge 4p": {"electrons_per_atom": 3.0, "centre_eV": -3.21, "lower_mark_eV": -5.5, "upper_mark_eV": -0.5}}, "states_at_the_fermi_level_per_eV_per_atom": 0.42, "mean_states_per_eV_per_atom_in_ranges_from_the_fermi_level": {"−1.5 to 0 eV": 0.47, "−0.3 to 0 eV": 0.41, "0 to 0.3 eV": 0.49, "0 to 1.5 eV": 0.4}, "shares_at_the_fermi_level_percent": {"Pd 4d": 33, "Sn 5p": 18, "Ge 4p": 17, "Ba 5d": 11, "Sn 5s": 1, "Ge 4s": 1, "the rest": 19}, "states_at_the_fermi_level_per_eV_per_atom_of_its_element": {"Ba 5d": 0.24, "Pd 4d": 0.24, "Sn 5s": 0.039, "Sn 5p": 0.76, "Ge 4s": 0.036, "Ge 4p": 0.71}}, "ground_state": {"method": "r²SCAN", "program": "our DFT code", "energy_above_hull_meV_per_atom": 31, "magnetic_order": "none"}, "notes_on_the_results": {"notes": ["Within 1.5 eV of the Fermi level the density of states, per eV and atom and averaged over about 0.1 eV, is highest (1.24) at the lower end of that range. Within 1.5 eV of the Fermi level it is lowest (0.19) at −0.50 eV."]}, "run_times": {"this_property": ["Our DFT code, r²SCAN single point with density of states, 2 runs (10 atoms, 7×7×7 k-mesh, 14×14×14 k-mesh for the density of states): 70 to 77 s each on 16 vCPUs (AMD EPYC).", "Of these, the runs added for the analysis of the shells (methods run: r²SCAN) used 19 vCPU-minutes.", "Of these, the runs added for the analysis of the Fermi level (methods run: r²SCAN) used 21 vCPU-minutes.", "A calculation may also rest on runs that weren't added for it."]}}